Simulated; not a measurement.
{"formula": "Sr2ZnSbS5", "space_group": "Cmc2_1", "property": "plasma frequency and Fermi velocity", "method": {"name": "r²SCAN", "program": "The DFT code and BoltzTraP2 26.3.1", "known_error": "In our tests on 28 metals, its plasma frequencies missed the measured ones by 13% in the median and were mostly too high, most of all in the magnets Fe and FeSn, at 1.7 and 2.6 times the measured."}, "notes": ["BoltzTraP2 interpolated the bands from 106 irreducible k-points. The sums over the Fermi surface are at 300 K, without spin–orbit coupling. The plasma frequency is Drude's, unscreened. All electrons are taken to have one mean free path λ, which isn't calculated. Correlations that make electrons heavier are left out."], "structure": {"cell": {"a": 3.976, "b": 17.379, "c": 12.298}, "sites": [["Sr", "4a", 0, 0.0992, 0], ["Sr", "4a", 0, 0.1239, 0.3673], ["Zn", "4a", 0, 0.4406, 0.2334], ["Sb", "4a", 0, 0.2174, 0.6526], ["S", "4a", 0, 0.0606, 0.6325], ["S", "4a", 0, 0.2745, 1.0063], ["S", "4a", 0, 0.3003, 0.2958], ["S", "4a", 0, 0.3611, 0.6769], ["S", "4a", 0, 0.5003, 0.3964]], "relaxed_in": "r²SCAN", "starting_structure": "a calculated one from the Alexandria database"}, "values": {"plasma_frequency_eV": 1.83, "rms_fermi_velocity_1e5_m_per_s": 2.9, "resistivity_times_mean_free_path_1e-16_ohm_m2": 45.4, "lowest_plasma_frequency_eV": 1.64, "highest_plasma_frequency_eV": 1.95, "resistivity_times_mean_free_path_along_best_axis_1e-16_ohm_m2": 38.1, "resistivity_times_mean_free_path_along_worst_axis_1e-16_ohm_m2": 51.8}, "ground_state": {"method": "r²SCAN", "program": "dft", "energy_above_hull_meV_per_atom": 84, "magnetic_order": "none"}, "notes_on_the_results": {"notes": ["The plasma frequency is 1.95 eV along c, 1.88 along a and 1.64 along b, with a root mean square of 1.83. On their own k-mesh, these sums have 0.36 states per eV and atom at the Fermi level.", "The resistivity times λ is 38.1 × 10⁻¹⁶ Ω m² along c, 48.8 along a and 51.8 along b, with a harmonic mean of 45.4."]}, "run_times": {"this_property": ["r²SCAN single point with band energies, 3 runs (18 atoms, 120 k-points): from 29 s (bands at 48 k-points) to 3.4 min (bands at 320 k-points) on 16 vCPUs (Intel Xeon), summing to 4.8 min.", "BoltzTraP2, band interpolation and Boltzmann transport, 2 runs (18 atoms, 2 bands): 2 s (48 irreducible k-points) and 2 s (106 irreducible k-points) on 4 vCPUs (AMD EPYC).", "Together these used 78 vCPU-minutes."]}}